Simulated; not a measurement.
{"formula": "TiCoSb", "space_group": "F-43m", "property": "point defect", "of": {"defect": "O on Sb's site"}, "method": {"name": "HSE06 supercell at one k-point, with the atoms held where r²SCAN left them after a search in PBEsol, and corrected for its size", "program": "VASP 6.6.1, with our DFT code for the band gap and the permittivities, and pydefect 0.10.1 for the correction", "known_error": "Twenty donors' levels were 0.13 eV from measured ones on average, but the eight deeper than 0.1 eV were 0.3 off and the worst 1.2."}, "notes": ["Only the nearest neighbours are listed, so longer bonds may be left out.", "HSE06 may make the gap of a non-magnetic compound of Co far too wide, as it does pyrite's by over 1 eV, so levels may lie nearer one edge or both than is given.", "The remaining notes are on the crystal's structure and ground state.", "The gap in r²SCAN is typically 20 to 30% too narrow, by our tests."], "caution": "Some of these results are doubtful; see the notes after them.", "structure": {"cell": {"a": 5.853}, "sites": [["Ti", "4a", 0, 0, 0], ["Co", "4c", 0.25, 0.25, 0.25], ["Sb", "4b", 0.5, 0.5, 0.5]], "relaxed_in": "r²SCAN", "starting_structure": "a calculated one from the Materials Project"}, "values": {"host_band_gap_eV": 1.41}, "ground_state": {"method": "r²SCAN", "program": "our DFT code", "energy_above_hull_meV_per_atom": 0, "magnetic_order": "none"}, "notes_on_the_results": {"notes": ["Charges from +1 to −3 were calculated, in a supercell of 48 atoms whose images lie 10.1 Å apart. There, at one mean-value k-point, away from Γ, VASP relaxed 21 defect structures with PBEsol, and then, with r²SCAN, the best at each charge that the defect held. A relaxation stops, often at its first step in the second functional, once it is predicted to gain under 4 meV more in the first or 8 meV in the second, and that gain is counted. One that runs out of steps may have up to 50 meV left. The size correction (after Kumagai and Oba) uses a static permittivity of 29.", "VASP then ran HSE06 on four of the defect's structures and on the perfect cell, with the atoms held. Those are the states that were stable in r²SCAN or might become so, and the hybrid hasn't tested any other charge. The valence-band top is the perfect cell's highest level, moved by r²SCAN's step from its k-point to the true top, and the gap of 1.4 eV is HSE06's by our DFT code. These values leave out spin–orbit coupling, which narrows the ground state's gap by 0.02 eV.", "As the Fermi level rises through the gap, the defect's charge seems to go from +1 to −2. (+1/−2) isn't settled: at a charge of 0, its hole might trap itself in so polar a crystal, and no distortion that would trap it was calculated. The charge of +1 may not be stable at all, since the state at a charge of 0 may lie lower.", "Counting from the valence-band top, the study from r²SCAN's energies, in the same gap, has (+1/−1) unsettled at 0.49 eV; (−1/−2) at 0.95 eV; (−2/−3) at 1.12 eV. Not all of that study's levels are settled.", "At a charge of +1, it has 4 Co at 2.39 to 2.49 Å and 6 Ti at 2.80 to 2.91 Å, where Sb had 4 Co at 2.53 Å and 6 Ti at 2.93 Å. At a charge of −2, with one unpaired electron, it has 3 Ti at 1.94 to 2.87 Å and 1 Co at 1.95 Å, where Sb had 4 Co at 2.53 Å and 6 Ti at 2.93 Å (of which 3 Ti are now 3.50 to 4.05 Å away and 3 Co are now 2.86 to 3.86 Å away), and lies 1.4 Å off the site.", "At a charge of −2 the host's own atoms have taken moments in the hybrid, which the runs without spin lack. That can make it far too stable, so these levels and energies can't be trusted.", "These further numbers aren't settled. By HSE06's own states, at +1, −1, −2 and −3, (+1/−2) lies 0.35 eV above the valence-band top."]}, "run_times": {"this_property": ["Our DFT code, r²SCAN single point (3 atoms, 6×6×6 k-mesh): 4 s on 4 vCPUs (Intel Xeon 6975P-C).", "Our DFT code, HSE06 single point with band energies (3 atoms, 7×7×7 k-mesh, bands at 5 k-points): 44 s on 16 vCPUs (AMD EPYC).", "Our DFT code, r²SCAN single point with band energies (3 atoms, 7×7×7 k-mesh, bands at 4 k-points): 5 s on 4 vCPUs (AMD EPYC).", "Our DFT code, r²SCAN DFPT Γ-point phonons, permittivity and Born charges with their ground state (3 atoms, 7×7×7 k-mesh, further k-points of its own for the field's response): 8 s on 4 vCPUs (AMD EPYC).", "pydefect, finite-size charge corrections, 26 runs: 2 to 3 s each on 4 vCPUs, summing to 65 s.", "Its runs, timed or not, include those on the perfect crystal, and the semilocal search for the defect's structures."]}}